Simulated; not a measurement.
{"formula": "K2Ni2NpS4", "space_group": "C2/m", "property": "band gap", "method": {"name": "HSE06, without phonons or spin–orbit coupling", "program": "dft", "known_error": "We have no test on such magnets, and in our tests on four magnetic dioxides of actinides HSE06 missed the measured gap by 0.3 eV on average."}, "notes": ["Whether the gap is direct is judged in the zone of the magnetic cell, which is twice as large as the crystal's primitive cell and folds its bands.", "HSE06 can open a false gap in a magnetic chalcogenide, pnictide or intermetallic compound of V, Cr, Fe, Co or Ni that is really a metal, or make a real gap far too wide: in one of our tests three times the measured one.", "Spin–orbit coupling, which is left out, splits a partly filled f shell, and may change this gap markedly.", "The remaining notes are on the crystal's structure and ground state.", "A partly filled 5f shell has several states in r²SCAN, and a calculation can end in one that is up to 0.1 eV per atom above the lowest, with another gap and another ranking of the magnetic orders.", "The ground state's moments on neptunium are the spins alone, without the orbital moments that spin–orbit coupling brings. The real moments on neptunium, and their order, may be quite different, or they may vanish.", "r²SCAN puts the filled 5f levels of neptunium too high and the empty ones too low, so the real gap may be much wider than r²SCAN's.", "r²SCAN can choose the wrong magnetic order, or give one to a crystal that really has none."], "caution": "Some of these results are doubtful; see the notes after them.", "values": {"band_gap_eV": 1.7, "gap_type": "indirect", "least_direct_gap_eV": 1.86, "band_gap_with_spin_orbit_eV": null}, "structure": {"cell": {"a": 14.223, "b": 3.865, "c": 7.612, "beta": 110.11}, "sites": [["K", "4i", 0.1333, 0, 0.5572], ["Ni", "4i", 0.3109, 0, 0.0081], ["Np", "2a", 0, 0, 0], ["S", "4i", 0.2011, 0, 0.1712], ["S", "4i", 0.4729, 0, 0.2299]], "relaxed_in": "r²SCAN", "starting_structure": "a calculated one from the Alexandria database"}, "ground_state": {"method": "r²SCAN", "program": "dft", "energy_above_hull_meV_per_atom": 22, "band_gap_eV": 0.54, "band_gap_with_spin_orbit_eV": 0.52, "magnetic_order": "antiferromagnetic"}, "notes_on_the_results": {"notes": ["HSE06's state is the lower of two that were found with the d or f orbitals filled differently, by 7 meV per atom.", "HSE06 with spin–orbit coupling isn't set up here for magnets. The change that the coupling makes in r²SCAN would leave a gap of 1.68 eV, but what it does to this partly filled shell there needn't hold in HSE06.", "The remaining notes are on the crystal's structure and ground state.", "In its magnetic order, a distortion strains the crystal by up to 0.5% and shifts atoms by up to 0.10 Å, which is averaged out in the structure that is given."]}, "run_times": {"this_property": ["HSE06 single point with band energies, 2 runs (18 atoms, 3×3×3 k-mesh, bands at 9 k-points, spin-polarised): 37 to 51 min each on 16 vCPUs.", "PBEsol+U single point, 2 runs (18 atoms, 8 k-points, spin-polarised): 11 s to 1.9 min each on 4 vCPUs (AMD EPYC).", "PBEsol+U search for the lowest filling of the orbitals (18 atoms, 8 k-points, spin-polarised, light settings): 2.1 min on 4 vCPUs (AMD EPYC).", "Together these used 24 vCPU-hours."]}}